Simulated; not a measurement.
{"formula": "Ca2MnPd4Ge3", "space_group": "P-4m2", "property": "magnetic moments under pressure", "method": {"name": "r²SCAN, from cells of slightly less and more volume with the shape and atoms relaxed, at 0 K", "program": "dft", "known_error": "In our tests of r²SCAN on three strongly magnetic metals, the net moment's fall with pressure was within 12% of the measured one in two of them, but three times too small in YFe₂, and in 29 crystals whose d ln m/d ln V was 1 or more, another meta-GGA found no magnetic order in half, and typically differed by a factor of two in the rest."}, "notes": ["The remaining notes are on the crystal's structure and ground state.", "r²SCAN can give a metal moments that are too large, or that the real one lacks, and can choose the wrong order."], "values": {"log_moment_slope_with_log_volume": 0.31, "hydrostatic_bulk_modulus_GPa": 95.5}, "structure": {"cell": {"a": 4.213, "c": 10.564}, "sites": [["Ca", "2g", 0, 0.5, 0.2541], ["Mn", "1a", 0, 0, 0], ["Pd", "1c", 0.5, 0.5, 0.5], ["Pd", "1d", 0, 0, 0.5], ["Pd", "2g", 0, 0.5, 0.8607], ["Ge", "1b", 0.5, 0.5, 0], ["Ge", "2g", 0, 0.5, 0.6295]], "relaxed_in": "r²SCAN", "starting_structure": "a calculated one from the Alexandria database"}, "ground_state": {"method": "r²SCAN", "program": "dft", "energy_above_hull_meV_per_atom": 50, "magnetic_order": "antiferromagnetic"}, "notes_on_the_results": {"notes": ["With 2% less and more volume (steps of 0.02 in ln V), and the shape and atoms relaxed, in the same magnetic order, the pressure changes by +1.99 and −1.83 GPa, which is a bulk modulus of 95.5 GPa. Each 1% of volume changes a by 0.48% and c by 0.03%.", "The integral of the spin density's size, which is 0.49 μB per atom, changes by −0.65% when squeezed and by +0.59% when stretched, so d ln m/d ln V is 0.31."]}, "run_times": {"this_property": ["r²SCAN relaxation in a fixed cell, 5 runs (20 atoms, 243 k-points, spin-polarised): from 47 s (3 steps) to 1.9 min (4 steps) on 16 vCPUs, summing to 5.9 min."]}}